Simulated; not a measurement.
{"material": "amorphous SiO₂/largely crystalline HfO₂ with an oxide layer of 50% Cs and 50% Tl", "family": "dipole layers between amorphous silica and largely crystalline hafnia", "design": {"dopant": "Tl", "codopant": "Cs", "share": 50}, "added_cations_1e14_per_cm2": {"Cs": 3.63, "Tl": 3.63}, "method": "Learned potentials made this structure. NEP89 quenched the two films, and PET-MAD relaxed them, and then, with every mass set to 25 u, melted the middle of the stack at 5000 K, held it at 3200 K for 4.5 ps, cooled it to 1400 K in 9 ps and then to 100 K, and relaxed it. r²SCAN at 500 eV (PAW, Γ point, dipole correction) then relaxed it for up to 12 steps, towards 0.12 eV/Å. Atoms tagged 0 stayed where the potentials put them, and those tagged 2 moved as one body. The undoped stacks' and crystalline oxides' values were calculated beforehand in the DFT code, with the same PAW files. A threshold shift is the vacuum step of a blank, which is the same stack with a layer of HfO₂, less this stack's.", "check_against_measurements": "This method missed its check: for six elements, differences between mean shifts were 0.32 V off, where 0.25 was allowed and predicting no change gives 0.44. That supports a large change's direction, and not its size. The other quantities are unchecked. No measured shift was compared for Cs. No measured shift was compared for Tl.", "limits": "There is no silicon channel, gate metal or fixed charge, and the layer was put at the interface by hand. The potentials have no explicit long-range electrostatics. PET-MAD's energies favour large dipoles more than r²SCAN's do, so it probably exaggerates differences between layers. The slab's free faces can set its gap. The melt's height is fixed by an assumed volume for each oxide, which the added thickness mostly repeats.", "note": "This is one small glass. Its step scatters from glass to glass by 0.6 to 1.2 V, depending on the layer, so only the mean of many is a prediction. A state's shares are as the DFT code divides it among the atoms, and another division would give other shares.", "zero_of_the_shifts": "The blank only adds HfO₂ to HfO₂, which should shift nothing, yet its vacuum step lies 0.26 ± 0.05 V from that of the stack with no layer, for an unknown cause. So the zero of these shifts is unsure by about that much, and those from the blank were mostly more negative than the measured ones.", "threshold_shift_of_all_cells_V": {"mean": -1.722, "standard_error": 0.103, "cells": 122, "mean_from_the_stack_with_no_layer": -1.457}, "r2SCAN": {"vacuum_step_hafnia_less_silica_eV": 1.134, "slab_gap_eV": 1.691, "highest_filled_state_shares": {"O": 0.63, "Si": 0.0, "Hf": 0.02, "Tl": 0.35, "Cs": 0.01}, "lowest_empty_state_shares": {"O": 0.65, "Si": 0.33, "Hf": 0.0, "Tl": 0.0, "Cs": 0.02}, "threshold_shift_V": -2.15, "largest_force_left_eV_per_angstrom": 0.215, "dopants": {"Cs": {"effective_coordination_number": 4.42, "oxygen_bond_angstrom": 3.026, "share_of_its_oxygens_on_Si": 0.63, "share_of_its_oxygens_on_Hf": 0.47}, "Tl": {"effective_coordination_number": 2.3, "oxygen_bond_angstrom": 2.408, "share_of_its_oxygens_on_Si": 0.43, "share_of_its_oxygens_on_Hf": 0.86}}, "Si_O_Si_bridges": 44, "oxygens_on_one_Si": 8, "O_O_bonds": 0}, "structure_from_the_learned_potentials": {"cell_angstrom": [10.5, 10.5, 30.0], "elements": "O Si O O O Si Si Si Si O O Si O O O O Si O O O O O O Si O Si O O O O O Si O O O O Si O O Si O O Si O Si Si O O O Si Si Si Si O Si Si O Si O O O Si Si O O O O O O O O O O Hf O O O Hf Hf Hf O O O Hf O O O O Hf Hf Hf Hf O Hf Hf O O O O O Hf Hf O O O Hf Hf Hf O O O O O O O Hf O O O O O O O Hf O O Hf Hf Hf O O Hf O O O O Hf O O O O O O Hf Tl O Cs Cs Cs O Tl Tl O O Cs Tl", "tags": "100111011111110000011000110101110111101010111000010100011101000001110001222211122121211111112122112221212221222211121112211212122111221122112212111111111111", "positions_angstrom": [[2.383, 9.605, 12.229], [4.524, 10.298, 5.92], [1.972, 4.996, 6.466], [3.28, 0.01, 9.862], [4.581, 5.774, 10.574], [4.73, 2.489, 12.156], [3.104, 3.962, 7.036], [9.259, 7.668, 11.851], [6.262, 8.696, 10.934], [1.025, 8.685, 10.178], [8.671, 6.514, 12.85], [8.336, 10.4, 11.417], [1.728, 1.602, 11.421], [7.599, 2.748, 10.256], [4.598, 0.019, 7.558], [3.506, 0.895, 5.257], [0.924, 6.164, 6.931], [7.426, 4.479, 6.313], [9.435, 8.549, 8.63], [0.385, 7.7, 12.561], [6.722, 10.174, 11.524], [1.912, 10.171, 6.861], [0.801, 6.593, 8.5], [9.848, 1.529, 6.264], [9.194, 9.301, 12.197], [7.726, 5.304, 12.372], [3.828, 8.836, 5.696], [8.586, 4.856, 16.494], [4.62, 3.964, 6.369], [4.118, 3.326, 13.343], [4.056, 6.108, 13.392], [0.026, 7.666, 9.421], [3.237, 8.404, 8.214], [6.323, 2.408, 12.47], [7.65, 7.91, 10.902], [6.47, 5.23, 13.271], [2.788, 0.472, 11.376], [7.57, 10.186, 7.513], [8.588, 3.886, 12.43], [2.565, 8.672, 6.74], [8.764, 0.196, 9.873], [9.697, 3.078, 6.671], [6.986, 4.651, 16.774], [5.18, 7.99, 11.927], [4.162, 6.711, 11.943], [2.15, 1.126, 6.14], [9.974, 0.565, 7.577], [9.91, 5.659, 6.547], [6.497, 2.114, 6.9], [4.418, 4.475, 9.709], [7.138, 0.727, 6.33], [7.794, 2.578, 11.894], [8.919, 4.444, 7.019], [8.658, 4.427, 8.637], [4.135, 9.626, 8.843], [7.434, 4.207, 9.627], [5.464, 8.972, 9.53], [1.592, 8.297, 11.681], [6.092, 4.233, 8.515], [8.704, 1.298, 12.167], [2.488, 2.455, 7.036], [8.942, 10.105, 8.395], [6.124, 3.7, 6.972], [1.508, 7.546, 6.257], [8.492, 1.073, 5.485], [7.254, 5.288, 10.759], [4.204, 0.967, 12.082], [9.789, 6.788, 10.529], [3.309, 4.565, 8.501], [6.03, 0.002, 5.384], [0.724, 1.404, 5.407], [4.533, 3.152, 10.584], [3.398, 2.742, 22.925], [5.148, 3.858, 23.207], [10.401, 5.269, 22.725], [5.142, 5.229, 24.676], [0.012, 4.317, 18.684], [8.501, 8.175, 19.274], [6.949, 5.117, 20.307], [6.901, 1.276, 24.316], [6.899, 0.019, 22.734], [6.828, 9.512, 18.936], [1.647, 10.479, 24.688], [5.082, 4.658, 14.652], [6.896, 7.993, 22.917], [5.168, 9.347, 21.071], [3.509, 4.746, 15.78], [1.261, 7.166, 17.991], [1.835, 8.1, 19.626], [3.409, 0.347, 20.643], [10.448, 4.969, 20.568], [2.844, 6.052, 17.078], [3.386, 5.269, 22.725], [6.82, 0.22, 20.603], [8.652, 3.857, 23.209], [8.645, 5.232, 24.677], [3.349, 9.583, 19.087], [5.146, 4.454, 20.945], [8.654, 10.48, 24.686], [5.149, 10.48, 24.689], [5.146, 9.11, 23.216], [3.231, 5.223, 20.553], [3.395, 0.018, 22.733], [6.164, 5.91, 16.117], [10.401, 2.742, 22.927], [3.392, 6.52, 24.31], [1.649, 3.86, 23.213], [10.418, 0.171, 20.625], [10.4, 0.02, 22.728], [10.394, 7.994, 22.92], [5.152, 2.422, 24.736], [1.641, 7.673, 24.74], [1.693, 3.96, 21.113], [1.375, 6.447, 20.65], [1.685, 9.379, 21.198], [3.4, 1.273, 24.316], [9.173, 6.367, 19.757], [4.207, 7.551, 17.446], [1.598, 1.194, 20.188], [1.651, 2.422, 24.743], [5.146, 7.67, 24.738], [6.633, 7.022, 19.723], [8.596, 4.122, 21.066], [6.893, 6.523, 24.305], [8.665, 1.152, 20.252], [6.891, 5.268, 22.721], [5.051, 8.258, 19.122], [8.646, 9.11, 23.213], [10.4, 1.271, 24.317], [10.42, 9.164, 19.296], [2.682, 7.127, 11.437], [10.087, 5.861, 17.427], [6.902, 2.743, 22.922], [8.642, 7.672, 24.737], [3.71, 7.156, 20.137], [3.097, 4.879, 18.616], [1.644, 9.11, 23.213], [3.394, 7.993, 22.926], [5.149, 1.313, 20.322], [6.89, 4.455, 18.422], [1.645, 5.23, 24.687], [8.65, 2.423, 24.743], [8.533, 9.232, 21.104], [10.394, 6.524, 24.31], [7.504, 7.746, 15.452], [6.294, 3.464, 15.883], [0.529, 3.068, 9.733], [4.655, 9.8, 14.512], [2.349, 2.298, 17.349], [1.005, 5.554, 16.149], [8.795, 0.826, 15.196], [8.966, 2.396, 18.082], [0.29, 0.575, 16.036], [8.925, 7.617, 17.376], [1.236, 4.609, 13.499], [1.121, 9.07, 15.755]]}, "structure_after_r2SCAN": {"cell_angstrom": [10.5, 10.5, 30.0], "elements": "O Si O O O Si Si Si Si O O Si O O O O Si O O O O O O Si O Si O O O O O Si O O O O Si O O Si O O Si O Si Si O O O Si Si Si Si O Si Si O Si O O O Si Si O O O O O O O O O O Hf O O O Hf Hf Hf O O O Hf O O O O Hf Hf Hf Hf O Hf Hf O O O O O Hf Hf O O O Hf Hf Hf O O O O O O O Hf O O O O O O O Hf O O Hf Hf Hf O O Hf O O O O Hf O O O O O O Hf Tl O Cs Cs Cs O Tl Tl O O Cs Tl", "tags": "100111011111110000011000110101110111101010111000010100011101000001110001222211122121211111112122112221212221222211121112211212122111221122112212111111111111", "positions_angstrom": [[2.224, 9.623, 12.206], [4.524, 10.298, 5.92], [1.972, 4.996, 6.466], [3.306, -0.022, 9.89], [4.501, 5.762, 10.584], [4.541, 2.534, 12.176], [3.104, 3.962, 7.036], [9.123, 7.634, 11.806], [6.214, 8.698, 10.902], [0.907, 8.726, 10.157], [8.539, 6.483, 12.828], [8.285, 10.422, 11.415], [1.504, 1.519, 11.175], [7.55, 2.754, 10.296], [4.598, 0.019, 7.558], [3.506, 0.895, 5.257], [0.924, 6.164, 6.931], [7.426, 4.479, 6.313], [9.435, 8.549, 8.63], [0.293, 7.636, 12.502], [6.673, 10.168, 11.463], [1.912, 10.171, 6.861], [0.801, 6.593, 8.5], [9.848, 1.529, 6.264], [9.122, 9.27, 12.142], [7.494, 5.316, 12.427], [3.828, 8.836, 5.696], [7.892, 5.212, 16.55], [4.62, 3.964, 6.369], [3.87, 3.506, 13.221], [3.748, 6.343, 13.322], [-0.017, 7.645, 9.416], [3.237, 8.404, 8.214], [6.13, 2.411, 12.477], [7.57, 7.856, 10.89], [6.181, 5.332, 13.254], [2.637, 0.476, 11.327], [7.57, 10.186, 7.513], [8.336, 3.889, 12.555], [2.565, 8.672, 6.74], [8.733, 0.197, 9.871], [9.697, 3.078, 6.671], [6.299, 5.011, 16.803], [5.081, 8.022, 11.847], [4.023, 6.797, 11.838], [2.15, 1.126, 6.14], [9.974, 0.565, 7.577], [9.91, 5.659, 6.547], [6.497, 2.114, 6.9], [4.404, 4.466, 9.712], [7.138, 0.727, 6.33], [7.623, 2.566, 11.952], [8.919, 4.444, 7.019], [8.658, 4.427, 8.637], [4.135, 9.626, 8.843], [7.43, 4.202, 9.64], [5.478, 8.945, 9.46], [1.471, 8.309, 11.638], [6.092, 4.233, 8.515], [8.546, 1.298, 12.24], [2.488, 2.455, 7.036], [8.942, 10.105, 8.395], [6.124, 3.7, 6.972], [1.508, 7.546, 6.257], [8.492, 1.073, 5.485], [7.169, 5.274, 10.764], [3.943, 1.05, 12.15], [9.71, 6.75, 10.488], [3.309, 4.565, 8.501], [6.03, 0.002, 5.384], [0.724, 1.404, 5.407], [4.443, 3.131, 10.557], [2.5, 2.944, 22.969], [4.25, 4.061, 23.25], [9.504, 5.471, 22.768], [4.244, 5.432, 24.719], [-0.775, 4.516, 18.749], [7.676, 8.411, 19.277], [6.013, 5.326, 20.379], [6.003, 1.478, 24.36], [6.001, 0.221, 22.778], [5.962, 9.716, 18.97], [0.749, 10.682, 24.732], [4.582, 4.909, 14.607], [5.998, 8.195, 22.961], [4.285, 9.532, 21.12], [2.951, 5.096, 15.676], [0.604, 7.403, 17.946], [1.003, 8.293, 19.663], [2.552, 0.528, 20.691], [9.57, 5.184, 20.615], [2.157, 6.135, 17.173], [2.489, 5.472, 22.769], [5.96, 0.409, 20.662], [7.754, 4.06, 23.253], [7.747, 5.434, 24.72], [2.513, 9.737, 19.138], [4.252, 4.628, 21.0], [7.756, 10.682, 24.73], [4.251, 10.682, 24.733], [4.248, 9.312, 23.26], [2.338, 5.392, 20.611], [2.498, 0.22, 22.776], [5.537, 6.232, 15.992], [9.503, 2.945, 22.971], [2.494, 6.723, 24.354], [0.751, 4.062, 23.257], [9.56, 0.362, 20.676], [9.502, 0.222, 22.772], [9.497, 8.196, 22.964], [4.254, 2.625, 24.78], [0.743, 7.875, 24.784], [0.791, 4.155, 21.158], [0.54, 6.63, 20.666], [0.801, 9.562, 21.233], [2.502, 1.475, 24.36], [8.506, 6.644, 19.641], [3.493, 7.661, 17.521], [0.742, 1.374, 20.226], [0.753, 2.624, 24.787], [4.249, 7.872, 24.782], [5.856, 7.254, 19.865], [7.689, 4.405, 21.079], [5.996, 6.725, 24.349], [7.794, 1.326, 20.358], [5.993, 5.471, 22.764], [4.234, 8.432, 19.22], [7.749, 9.313, 23.256], [9.503, 1.473, 24.36], [9.598, 9.398, 19.284], [2.585, 7.204, 11.228], [9.397, 6.109, 17.552], [6.005, 2.946, 22.966], [7.744, 7.874, 24.781], [2.869, 7.302, 20.168], [2.337, 4.927, 18.671], [0.747, 9.313, 23.257], [2.496, 8.195, 22.97], [4.285, 1.49, 20.37], [5.998, 4.888, 18.409], [0.747, 5.433, 24.731], [7.752, 2.625, 24.787], [7.69, 9.401, 21.123], [9.497, 6.726, 24.354], [7.141, 7.834, 15.204], [5.72, 3.75, 15.912], [0.635, 3.654, 10.139], [3.601, 9.091, 14.86], [1.075, 2.546, 17.438], [0.344, 5.559, 16.321], [6.694, 1.024, 15.62], [7.861, 2.675, 18.215], [-1.784, 1.006, 16.483], [8.213, 7.926, 17.363], [0.751, 4.741, 13.761], [-0.507, 9.681, 16.212]]}, "run_times": ["melt and quench of 2 cells with the learned potential PET-MAD, 64 runs (156 atoms): 1,880 to 4,487 s each on 4 vCPUs (AMD EPYC, Intel Xeon).", "r²SCAN relaxation, 124 runs (156 atoms): 123 to 1,184 s each on 16 vCPUs (AMD EPYC, Intel Xeon).", "HSE06 single point, 4 runs (156 atoms): 455 to 1,571 s each on 16 vCPUs (AMD EPYC, Intel Xeon)."]}